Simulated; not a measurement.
{"formula": "HfCu2Au2", "space_group": "R-3m", "property": "Mössbauer parameters", "of": {"nucleus": "197Au"}, "method": {"name": "r²SCAN", "program": "dft", "known_error": "Those of linear gold(I) were 11 to 38% too small, and those of square-planar gold(III) up to 1.9 mm/s off, most of all where the measured one is near zero."}, "notes": ["Spin–orbit coupling is left out, which can move the gradients at and beside Hf and Au. In our tests it moved some heavy elements' by next to nothing, and Bi's in Bi₂Se₃ by over half.", "The line was fitted to shifts from −1.47 to +2.45 mm/s, so one outside that range may be further off."], "structure": {"cell": {"a": 4.463, "c": 13.456}, "sites": [["Hf", "3a", 0, 0, 0], ["Cu", "6c", 0, 0, 0.4111], ["Au", "6c", 0, 0, 0.2159]], "relaxed_in": "r²SCAN", "starting_structure": "a calculated one from the Alexandria database"}, "values": {"sites": {"Au": {"isomer_shift_mm_per_s": null, "quadrupole_splitting_mm_per_s": 0.48, "Vzz_1e21_V_per_m2": 4.56, "asymmetry": 0, "Vzz_axis": "along c (along its bonds to Cu and Hf)"}}}, "ground_state": {"method": "r²SCAN", "program": "dft", "energy_above_hull_meV_per_atom": 81, "magnetic_order": "none"}, "notes_on_the_results": {"notes": ["The parameters are for atoms at rest. Velocities are for the γ ray of 77.3 keV. The splitting has the sign of eQVzz, for the ground level's tabulated quadrupole moment Q of +547 mb (Stone, IAEA, INDC(NDS)-0833, 2021).", "At Au the isomer shift comes out as +3.08 mm/s.", "By Löwdin's projections in the DFT code, Au's d orbitals hold 9.61 electrons, and dxy + dx²−y² − (dxz + dyz)/2 − dz² is +0.04, with z along the axis of Vzz. These counts move charge from anions to cations, so they compare only between sites with like neighbours, and to about 0.03 electron. A positive imbalance makes Vzz more positive, but uneven p orbitals, which aren't counted, often outweigh it.", "The isomer shift is against a source in Pt, from the density at the nucleus by a straight line that is fitted to the measured shifts of 12 sites. It misses those by nearly a fifth of their range, so the shift isn't given as a value.", "The remaining notes are on the crystal's structure and ground state.", "The crystal's relaxation began in space group C2/m with 5 atoms in the primitive cell, and ended within 0.03 Å of the higher symmetry of space group R-3m."]}, "run_times": {"this_property": ["r²SCAN single point with electric field gradients (5 atoms, 5,184 k-points): 23 s on 16 vCPUs (Intel Xeon).", "r²SCAN single point with electric field gradients on a coarser k-mesh as a check (5 atoms, 2,352 k-points): 2.5 min on 4 vCPUs (Intel Xeon).", "r²SCAN single point (5 atoms, 1,152 k-points): 35 s on 4 vCPUs (AMD EPYC).", "Together these used 18 vCPU-minutes."]}}